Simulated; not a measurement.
{"formula": "Ga2AlSn", "space_group": "R-3m", "property": "Bader charges", "method": {"name": "r²SCAN, with Bader's analysis of the density", "program": "our DFT code", "known_error": "In our tests on over 100 crystals, our DFT code's and VASP's mean charges of an element differed by 0.01 e in the median, and by about 0.3 e at most, in perchlorates, where our DFT code's match a calculation with all the electrons."}, "notes": ["A Bader charge is not an oxidation state: in a salt it's usually smaller, and in an alloy it also counts how the atoms share the space.", "Our own script averages the atoms' charges, and gives any maximum of the density on a bond between two like atoms of a non-metal or metalloid to those atoms.", "Electrons between the atoms, as in an electride, count as an atom's unless the density has a maximum there.", "The values leave out spin–orbit coupling.", "The remaining notes are on the crystal's structure and ground state.", "r²SCAN puts grey tin, the reference for Sn, about 0.1 eV per atom too far below white tin, the metal (against the real difference in Mehl et al., arXiv:2010.07168). So a metal's formation energy can be about 0.1 eV too high for each Sn atom, as our fit to measured intermetallics also finds, with a wide scatter. That changes its energy above the hull only where elemental Sn is a competing phase."], "values": {"mean_charges_e": {"Ga": -0.43, "Al": 0.81, "Sn": 0.06}, "mean_basin_volumes_Å3": {"Ga": 21.4, "Al": 13.2, "Sn": 24.4}}, "structure": {"cell": {"a": 3.089, "c": 29.177}, "sites": [["Ga", "6c", 0, 0, 0.4042], ["Al", "3a", 0, 0, 0], ["Sn", "3b", 0, 0, 0.5]], "relaxed_in": "r²SCAN", "starting_structure": "a calculated one from the Alexandria database"}, "ground_state": {"method": "r²SCAN", "program": "our DFT code", "energy_above_hull_meV_per_atom": 130, "magnetic_order": "none"}, "notes_on_the_results": {"notes": ["The remaining notes are on the crystal's structure and ground state.", "The crystal's relaxation began in space group C2/m with 4 atoms in the primitive cell, and ended within 0.03 Å of the higher symmetry of space group R-3m."]}, "run_times": {"this_property": ["Our DFT code, r²SCAN single point with Bader charges (4 atoms, 3,125 k-points): 17 s on 4 vCPUs (AMD EPYC)."]}}